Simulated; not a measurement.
{"formula": "Al8SbAs7", "space_group": "F-43m", "property": "a dopant's or impurity's charge states, levels and formation energy", "of": {"defect": "Sn on Sb's site"}, "series": ["Guests on Sb's site in Al8SbAs7 (F-43m)", "Sn on Sb's site in different crystals"], "results": {"r²SCAN": {"method": {"name": "r²SCAN supercell at one k-point, searched from several starting structures in PBEsol, corrected for its size, and set against HSE06's band edges, with the energies of the states that are stable or nearly so from a larger supercell of 128 atoms at four k-points", "program": "VASP 6.6.1 for the supercells and the alignment of the band edges, and our DFT code for the host's permittivities, gap in HSE06 and competing phases, with our own scripts for the search, the relaxations and the size correction", "known_error": "As it's run here, 23 levels of single acceptors were 0.20 eV from measured ones on average, or 48% of their mean depth, and mostly too deep. It gave no value for 1 more, which may be the harder ones. The tests of the method as it's run here weren't blind: the calculation, and our rules for which values count, were refined after results on those cases had been seen, though nothing was fitted to them. With earlier builds and no larger supercell, a blind test missed our pass mark on 15 acceptors, whose depths were 0.20 eV from measured ones on average (75% of the mean depth), and mostly too large. Localised holes have come out as much as 0.8 eV too deep, which for Zn in Ga₂O₃ was 108% of the measured depth. Formation energies were checked only for 8 interstitial 3d metals in Si, and were 0.43 eV (16%) from measured ones on average, and mostly too low.", "formation_energies": "They are VASP's, all raised by 0.04 eV, which is our DFT code's difference from it on single points at a charge of −1, each with its own elements. That is because VASP's PAW files here are lighter."}, "values": {"host_band_gap_in_HSE06_eV": 1.65, "stable_charges": [0, -1], "further_charges_may_be_stable": true, "transition_levels": [{"charges": "0/-1", "rests_on": "the carrier's orbital in the distorted cell without it, which avoids self-interaction", "above_valence_band_eV": 0.81, "below_conduction_band_eV": 0.84}], "formation_energy_with_fermi_level_at_valence_band_top_eV": {"0": 1.29, "-1": 2.1}, "formation_energy_with_fermi_level_in_mid_gap_eV": 1.28, "growth_for_these_energies": {"favours_the_defect": "most", "chemical_potentials_from_elements_at_0_K_eV": {"Sn": 0.0, "Sb": -0.54}, "in_equilibrium_with": ["the phases into which the crystal would decompose, in its place", "elemental Al", "elemental Sn", "solid AlSb from the Materials Project"]}, "unpaired_electrons": {"0": 1, "-1": 0}}, "bader_charges": {"method": "Bader's partition of r²SCAN's density in our DFT code, on VASP's structures and spins, in units of e. They are usually much smaller than formal charges.", "by_the_cell's_charge": {"−1": {"guest": -2.18, "atom_that_it_replaces": -1.97, "nearest_neighbours": [{"element": "Al", "count": 4, "mean_charge": 1.99, "in_the_perfect_crystal": 2.07}]}}}, "second_code": {"method": "Our DFT code repeated the stable states in r²SCAN as single points on VASP's structures and spins, with its own PAW files and its own energies of the elements. It then searched each for a lower electronic state, with the spin free and the atoms held. The structures, the band edges, any change in a larger supercell and any hydrogen-like estimate are taken from the first calculation, so those aren't checked. For a localised carrier only the closed shell at its structure was repeated, since its energy is taken from that.", "levels_above_valence_band": {"(0/−1)": {"VASP_eV": 0.81, "dft_eV": 0.82, "difference_as_percent_of_the_gap": 0.2}}, "formation_energy_from_the_elements_in_mid_gap": {"VASP_eV": 1.78, "dft_eV": 1.82, "difference_as_percent": 2.5}, "search_by_charge": {"−1": "It found no state more than 0.05 eV lower."}}}, "HSE06": {"method": {"name": "HSE06 supercell at one k-point, with the atoms relaxed from where r²SCAN left them after a search in PBEsol, and corrected for its size, with r²SCAN's changes of energy in a larger supercell of 128 atoms at four k-points", "program": "Our DFT code, after the semilocal runs in VASP 6.6.1, with our own scripts for the search, the relaxations and the size correction", "known_error": "As it's run here, 22 levels of single acceptors were 0.12 eV from measured ones on average, or 29% of their mean depth. It gave no value for 2 more, which may be the harder ones. The tests of the method as it's run here weren't blind: the calculation, and our rules for which values count, were refined after results on those cases had been seen, though nothing was fitted to them. It usually binds a localised hole less deeply than the study in r²SCAN does."}, "values": {"host_band_gap_eV": 1.66, "stable_charges": [1, 0, -1], "further_charges_may_be_stable": true, "transition_levels": [{"charges": "+1/0", "above_valence_band_eV": 0.03, "below_conduction_band_eV": 1.63}, {"charges": "0/-1", "above_valence_band_eV": 0.73, "below_conduction_band_eV": 0.93}]}}, "DD-RSH-CAM": {"method": {"name": "DD-RSH-CAM supercell at one k-point, with the atoms relaxed from where r²SCAN left them after a search in PBEsol, and corrected for its size, with r²SCAN's changes of energy in a larger supercell of 128 atoms at four k-points", "program": "Our DFT code, after the semilocal runs in VASP 6.6.1, with our own scripts for the search, the relaxations and the size correction", "known_error": "As it's run here, 20 levels of single acceptors were 0.53 eV from measured ones on average, or 122% of their mean depth, and mostly too deep. We count that as a miss. It gave no value for 4 more, which may be the harder ones. The tests of the method as it's run here weren't blind: the calculation, and our rules for which values count, were refined after results on those cases had been seen, though nothing was fitted to them. Localised holes have come out over 1 eV too deep, which for Li in MgO is over 150% of the measured depth."}, "values": {"host_band_gap_eV": 1.78, "stable_charges": [1, 0, -1], "further_charges_may_be_stable": true, "transition_levels": [{"charges": "+1/0", "above_valence_band_eV": 0.13, "below_conduction_band_eV": 1.66}, {"charges": "0/-1", "above_valence_band_eV": 0.83, "below_conduction_band_eV": 0.96}]}}}, "formation_energy_from_the_elements_in_mid_gap": {"about": "The guest comes from its element at 0 K, and any atom that it replaces returns to its own, so no compound limits their chemical potentials. The Fermi level is in the middle of HSE06's gap, and each method has its own lowest charge there. The elements have r²SCAN's structures and magnetic orders in each method, but for weak moments and moves worth under 0.05 eV, and any change that r²SCAN found in a larger supercell is added in each. Unless it's noted otherwise, the r²SCAN and rev-vdW-DF2 values are VASP's, shifted by our DFT code's difference from it on single points in r²SCAN. The HSE06 value comes from the same code and supercells as its levels, with no dispersion forces. The rev-vdW-DF2 value comes from single points in VASP on r²SCAN's structures and spins, at each charge within 0.5 eV of the lowest in r²SCAN. HSE06's and rev-vdW-DF2's formation energies haven't been checked against measurements.", "r²SCAN": {"program": "VASP, shifted towards our DFT code", "charge": -1, "energy_eV": 1.82}, "HSE06": {"program": "our DFT code", "charge": -1, "energy_eV": 1.8, "by_charge_with_fermi_level_at_valence_band_top_eV": {"+1": 1.87, "0": 1.9, "−1": 2.64}}, "rev-vdW-DF2": {"program": "VASP, shifted towards our DFT code", "charge": -1, "energy_eV": 1.54}, "agreement": {"on_the_sign": "they agree", "spread_eV": 0.28, "spread_as_percent_of_the_mean_size": 16}}, "explaining_quantities": {"about": "These are for the first supercell, and the charges that came out stable, except those whose energy is only an estimate. Each functional relaxes from the last one's structure, and stops once it's predicted to gain under 8 meV more (16 in r²SCAN, after its first step), so distances may be a few hundredths of an Å off its own minimum, or still the last one's. One k-point can split bonds that should be equal, by as much as 6% for a soft centre in a narrow gap, and so a splitting of that size doesn't show a real distortion. A guest's move off its site may be false too. Orbitals are Kohn–Sham ones at the supercell's one k-point, which misses the band edges, and count from that functional's own valence-band top with no correction for the cell's charge, so they aren't transition levels. The nearest atoms needn't all be bonded.", "host_band_edges_on_r²SCAN's_structure_with_the_mean_potentials_aligned": {"r²SCAN": {"valence_band_top_eV": 0.0, "conduction_band_bottom_eV": 1.37}, "HSE06": {"valence_band_top_eV": -0.25, "conduction_band_bottom_eV": 1.4}}, "host_static_permittivity_in_r²SCAN_principal_values": [10.5, 10.5, 10.5], "r²SCAN": {"moments_and_shares": "within VASP's atomic spheres", "nearest_atoms_of_the_replaced_atom_Å": {"Al": [2.59, 2.59, 2.59, 2.59]}, "by_charge": {"0": {"nearest_atoms_Å": {"Al": [2.55, 2.57, 2.57, 2.68]}, "guest_off_its_site_Å": 0.08, "largest_move_of_a_host_atom_Å": 0.08, "percent_of_the_trapped_carrier_on_the_guest": 40}, "-1": {"no_atom_moved_in_this_functional": true, "nearest_atoms_Å": {"Al": [2.54, 2.54, 2.54, 2.55]}, "guest_off_its_site_Å": 0.02, "largest_move_of_a_host_atom_Å": 0.06, "the_cell's_moment_μB": 0, "highest_filled_orbital": {"eV": 0.31, "percent_on_the_guest": 34}, "lowest_empty_orbital": {"eV": 1.86, "percent_on_the_guest": 1}}}}, "HSE06": {"moments_and_shares": "Hirshfeld's and Voronoi's, in our DFT code", "nearest_atoms_of_the_replaced_atom_Å": {"Al": [2.58, 2.58, 2.58, 2.58]}, "by_charge": {"+1": {"nearest_atoms_Å": {"Al": [2.59, 2.71, 2.71, 2.71]}, "guest_off_its_site_Å": 0.09, "largest_move_of_a_host_atom_Å": 0.11, "the_cell's_moment_μB": 2, "moment_on_the_guest_μB": 0.64, "highest_filled_orbital": {"eV": -0.05, "percent_on_the_guest": 14}, "lowest_empty_orbital": {"eV": 0.77, "percent_on_the_guest": 27}}, "0": {"nearest_atoms_Å": {"Al": [2.57, 2.58, 2.59, 2.7]}, "guest_off_its_site_Å": 0.09, "largest_move_of_a_host_atom_Å": 0.09, "the_cell's_moment_μB": 1, "moment_on_the_guest_μB": 0.32, "highest_filled_orbital": {"eV": 0.2, "percent_on_the_guest": 21}, "lowest_empty_orbital": {"eV": 0.88, "percent_on_the_guest": 27}}, "-1": {"nearest_atoms_Å": {"Al": [2.54, 2.54, 2.54, 2.55]}, "guest_off_its_site_Å": 0.01, "largest_move_of_a_host_atom_Å": 0.05, "the_cell's_moment_μB": 0, "highest_filled_orbital": {"percent_on_the_guest": 22}, "lowest_empty_orbital": {"eV": 2.16, "percent_on_the_guest": 0}}}}, "DD-RSH-CAM": {"moments_and_shares": "Hirshfeld's and Voronoi's, in our DFT code", "nearest_atoms_of_the_replaced_atom_Å": {"Al": [2.58, 2.58, 2.58, 2.58]}, "by_charge": {"+1": {"nearest_atoms_Å": {"Al": [2.59, 2.71, 2.71, 2.71]}, "guest_off_its_site_Å": 0.09, "largest_move_of_a_host_atom_Å": 0.11, "the_cell's_moment_μB": 2, "moment_on_the_guest_μB": 0.63, "highest_filled_orbital": {"eV": -0.05, "percent_on_the_guest": 14}, "lowest_empty_orbital": {"eV": 0.94, "percent_on_the_guest": 27}}, "0": {"nearest_atoms_Å": {"Al": [2.57, 2.58, 2.6, 2.7]}, "guest_off_its_site_Å": 0.08, "largest_move_of_a_host_atom_Å": 0.09, "the_cell's_moment_μB": 1, "moment_on_the_guest_μB": 0.32, "highest_filled_orbital": {"eV": 0.21, "percent_on_the_guest": 21}, "lowest_empty_orbital": {"eV": 1.04, "percent_on_the_guest": 26}}, "-1": {"nearest_atoms_Å": {"Al": [2.55, 2.55, 2.55, 2.55]}, "guest_off_its_site_Å": 0.01, "largest_move_of_a_host_atom_Å": 0.04, "the_cell's_moment_μB": 0, "highest_filled_orbital": {"eV": 0.31, "percent_on_the_guest": 22}, "lowest_empty_orbital": {"eV": 2.27, "percent_on_the_guest": 0}}}}}, "structure": {"host": {"relaxed_in": "r²SCAN", "relaxed_by": "our DFT code", "cell": {"a": 11.485}, "sites": [["Al", "16e", 0.13, 0.13, 0.13], ["Al", "16e", 0.6246, 0.6246, 0.6246], ["Sb", "4a", 0, 0, 0], ["As", "4b", 0.5, 0.5, 0.5], ["As", "24g", 0.5005, 0.25, 0.25]], "starting_structure": "an ordered model of a disordered alloy, made by putting other elements into a structure from the Materials Project or the Crystallography Open Database and relaxing it with the learned potential PET-OMat"}, "defect_in_r²SCAN": {"supercell_vectors_Å": [[0.0, 11.485, 0.0], [-11.485, 0.0, 0.0], [0.0, 0.0, 11.485]], "the_16_nearest_atoms_from_the_guest_by_charge_Å": {"0": [["Al", -1.53, -1.44, 1.44], ["Al", 1.41, -1.42, -1.61], ["Al", 1.41, 1.61, 1.42], ["Al", -1.49, 1.57, -1.57], ["As", 2.81, 0.06, 2.8], ["As", 2.81, -2.8, -0.06], ["As", -0.03, -2.82, 2.82], ["As", -2.91, 0.05, 2.83], ["As", -2.91, -2.83, -0.05], ["As", -2.88, 0.03, -2.91], ["As", -2.88, 2.91, -0.03], ["As", 2.85, 0.06, -2.94], ["As", 2.85, 2.94, -0.06], ["As", -0.05, -2.85, -2.96], ["As", -0.05, 2.96, 2.85], ["As", 0.0, 2.94, -2.94]], "-1": [["Al", 1.46, 1.46, 1.49], ["Al", -1.49, 1.45, -1.46], ["Al", 1.46, -1.49, -1.46], ["Al", -1.47, -1.47, 1.47], ["As", -0.02, 2.86, -2.86], ["As", 2.86, 2.86, 0.02], ["As", 2.86, -0.02, -2.86], ["As", -0.01, -2.88, 2.88], ["As", 2.87, -0.01, 2.89], ["As", -2.88, -0.01, 2.88], ["As", -0.01, 2.87, 2.89], ["As", -2.89, 2.87, 0.01], ["As", -2.88, -2.88, 0.01], ["As", -2.89, -0.01, -2.87], ["As", 2.87, -2.89, 0.0], ["As", -0.01, -2.89, -2.87]]}}}, "notes": {"on all the methods": ["Charges from +3 to −1 were calculated, in a supercell of 64 atoms whose images lie 11.5 Å apart. There, at one mean-value k-point, away from Γ, VASP relaxed 32 defect structures with PBEsol, and then, with r²SCAN, the best at each charge that the defect held. A relaxation stops, often at its first step in the second functional, once it is predicted to gain under 4 meV more in the first or 8 meV in the second (16 after its first step), and that gain is counted. One that runs out of steps may have up to 50 meV left. The size correction (after Kumagai and Oba) uses a static permittivity of 10.5. Of the structures in PBEsol, 16 began from random distortions, at charges of +2, +1, 0 and −1. Where PBEsol left other forms near the best there, the lowest few were relaxed in r²SCAN too. That stage found no clearly lower state that is counted.", "Only the nearest neighbours are listed, so longer bonds may be left out.", "Every value leaves out spin–orbit coupling, which in r²SCAN narrows the host's gap by 0.13 eV (9%).", "The host was relaxed with its symmetry kept. On a coarser k-mesh that both codes took, VASP's gap with the supercell's PAW files differs from our DFT code's in HSE06 by +0.020 eV (+1.2%), and in DD-RSH-CAM by +0.085 eV (+4.8%). The conduction-band bottom is set by our DFT code's gap, so depths below it from VASP's cells would change by as much against VASP's own.", "DD-RSH-CAM's share of exact exchange comes from the electronic permittivity in r²SCAN, and wasn't made self-consistent. Fitted to the screening in the random-phase approximation on r²SCAN's bands, its inverse range is 1.18 Å⁻¹.", "The search can still miss a lower structure. In 91 settled defects of a random sample, twelve further random starting structures at each charge that they held lowered the least energy at some Fermi level by over 0.1 eV in 11, in r²SCAN's first supercell. The median of those falls was 0.4 eV (17% of the gap), and the largest 1.9 eV. Counting unstable charges too, 27 of 424 states fell by over 0.1 eV. This record's values include no such further random structures.", "To scale any error here, 0.1 eV is 6% of this crystal's gap in HSE06. The tests and other runs of ours that the methods' notes cite mostly used earlier builds of the programs."], "on r²SCAN": ["Aligned by the mean electrostatic potential, HSE06's valence-band top lies 0.25 eV below r²SCAN's, and its conduction-band bottom 0.03 eV above r²SCAN's, whose gap is 1.37 eV with the supercell's settings. Unless it is said below, a deep level stays put while those edges move, so its depth changes by that edge's shift.", "With r²SCAN, VASP also relaxed the states that are stable or nearly so in a larger supercell, of 128 atoms whose images lie 16.2 Å apart, and corrected them likewise. That changed their energies by +0.20 eV at +2, +0.21 eV at +1, +0.11 eV at 0, −0.06 eV at 0 with the hole trapped and +0.02 eV at −1. In that cell they and the perfect crystal were last relaxed with four k-points in place of one, which by itself changed their energies by up to 0.10 eV, except that a state with a trapped or a widely spread carrier kept one, and takes that change from a state without it. The results include those changes, while the structures and the relaxation that follows a capture are the first cell's. Any other charge takes the change of the nearest one that was repeated without a trapped carrier. Counting from the valence-band top, the first cell alone gave (+1/0) at 0.41 eV; (0/−1) at 0.75 eV.", "At the level (0/−1) the hole is localised on a single Sn (one with 4 Al neighbours), though it is at the point of spreading. Its energy is taken from the orbital that it empties, in the distorted cell with that orbital filled, since r²SCAN would spread it out, and moves with the valence-band top from r²SCAN to HSE06. It isn't known whether the defect can turn positive, since no starting structure put a second hole into the first one's distortion.", "At a charge of −1, it has 4 Al at 2.54 Å, where Sb had 4 Al at 2.59 Å. At a charge of 0 the defect has the localised hole. 40% of its orbital is on one Sn, with 9% on one Al and 25% in all on four As nearby. The Sn's 4 bonds to Al, of 2.54 Å, lengthen by between 0.00 and 0.14 Å.", "These energies put the crystal 20 meV per atom above its competing phases of other formulas, which is within the functional's error, so it is taken as level with them, which narrows the chemical potentials' range or fixes them.", "The following capture's numbers are only for information, and aren't settled, since the carrier is loosely trapped, and in an earlier test in GaN such a one's emission came out 0.8 eV too low, or 23% of its gap. At a charge of 0 the defect can capture an electron from the conduction-band bottom, which frees 0.84 eV. The atoms then move, by 1.9 amu^½ Å in mass-weighted distance, and give 0.24 eV to phonons, so the emission peaks at 0.60 eV. Of that relaxation, 0.04 eV is the correction for the cell's size, mostly for the ions' polarisation beyond it. The motion and its forces are only those within the cell. By the forces that set off that motion, the phonons' mean energy is 38 meV, and so the Huang–Rhys factor is 6.4. That makes the band 0.23 eV wide at half its height in the cold, and 0.29 eV at 300 K. The two states' parabolas cross 0.37 eV up, which is the classical barrier to capture without light. Any error in HSE06's gap passes into these energies.", "These further numbers aren't settled. A state at a charge of +1 isn't counted, since this method can't put a further, loosely held hole on the same footing as the trapped first one. If it is counted, then by r²SCAN's own states, at +3, +2, +1, 0 and −1, without the trapped one, (+1/0) lies 0.31 eV above the valence-band top.", "In GaN, two holes that spread as far over their neighbours as this one still came out about 0.2 eV too deep, or 6% of its gap, in the larger supercell.", "The chemical potentials rest on energies at 0 K in r²SCAN, by our DFT code, of the elements, the host and any competing phases, each relaxed within its symmetry and searched for lower magnetic states in small cells. Those phases were picked from lists of known and predicted crystals by earlier calculations and learned potentials' estimates, so one may have been missed. Unmeasured cells that seem to be only the host with a little of the guest weren't counted."], "on HSE06": ["Our DFT code then relaxed the perfect cell and six of the defect's structures in HSE06, on the same lattice. The perfect cell's atoms moved by up to 0.01 Å, which gained 0.00 eV, and the defect's structures were given the same moves beforehand. The valence-band top and the gap of 1.66 eV are HSE06's by our DFT code for the crystal's own cell, whose atoms were relaxed likewise, but on a k-mesh and with its symmetry kept. That widened the gap by 0.01 eV.", "At each structure's end our DFT code searched for a lower electronic state, with the net spin free. The atoms were held in that search, so it can miss a state that is lower only once they have moved. For the states that count it found none more than 0.03 eV lower.", "With r²SCAN, VASP also relaxed the states that are stable or nearly so in a larger supercell, of 128 atoms whose images lie 16.2 Å apart, and corrected them likewise. That changed their energies by +0.20 eV at +2, +0.21 eV at +1, −0.06 eV at 0 and +0.02 eV at −1. In that cell they and the perfect crystal were last relaxed with four k-points in place of one, which by itself changed their energies by up to 0.10 eV, except that a state with a trapped or a widely spread carrier kept one, and takes that change from a state without it. HSE06 wasn't run in that cell, and its energies at those charges are given the same changes. Any other charge takes the change of the nearest one that was repeated without a trapped carrier. Where its own hole is spread and not trapped, that state takes the change of the one without it.", "As the Fermi level rises through the gap, the defect's charge goes from +1 to 0, then −1. (+1/0) lies 0.03 eV above the valence-band top and 1.63 eV below the conduction-band bottom. (0/−1) lies 0.73 eV above the valence-band top and 0.93 eV below the conduction-band bottom.", "Counting from the valence-band top, the study from r²SCAN's energies, in HSE06's gap of 1.65 eV on r²SCAN's structure, has (0/−1) at 0.81 eV. That study's energy at a charge of 0 isn't plain r²SCAN's, whose self-interaction tends to spread a carrier. The trapped hole's energy is taken from its orbital, as calculated in the same structure without that carrier.", "At a charge of −1, it has 4 Al at 2.54 Å, where Sb had 4 Al at 2.58 Å. At a charge of 0, with one unpaired electron and 47% of the atoms' spin on one Sn and one Al, it has 4 Al at 2.57 to 2.70 Å, where Sb had 4 Al at 2.58 Å. At a charge of +1, with two unpaired electrons and 32% of the atoms' spin on one Sn, it has 4 Al at 2.59 to 2.71 Å, where Sb had 4 Al at 2.58 Å.", "The defect's own relaxation in HSE06 gained 0.06 eV at +3, 0.04 eV at +2, 0.02 eV at +1, 0.01 eV at 0 and 0.01 eV at −1. With self-interaction taken out, the study in r²SCAN traps a hole 0.81 eV from the valence-band top, at a charge of 0. Methods can differ by half an eV or more on such a carrier, even on one structure.", "At a charge of 0 the defect can capture an electron from the conduction-band bottom, which frees 0.93 eV. The atoms then move, by 1.9 amu^½ Å in mass-weighted distance, and give 0.30 eV to phonons, so the emission peaks at 0.63 eV. Of that relaxation, 0.04 eV is the correction for the cell's size, mostly for the ions' polarisation beyond it. The motion and its forces are only those within the cell. By the forces that set off that motion, the phonons' mean energy is 39 meV, and so the Huang–Rhys factor is 7.7. That makes the band 0.25 eV wide at half its height in the cold, and 0.32 eV at 300 K. The two states' parabolas cross 0.33 eV up, which is the classical barrier to capture without light. Any error in HSE06's gap passes into these energies. Stiff modes rule the phonons' mean energy, so the Huang–Rhys factor is a lower bound. This hybrid's light, as it's calculated here, wasn't checked against measurement. This capture's relaxation rests on one k-point in the first supercell, and has no usable check on more. ", "No starting structure put a second hole into the first one's distortion, so a state with two may lie lower than any here, which would deepen its level or add one.", "The level (+1/0) lies so near the valence-band top that the charge +1 may not be stable."], "on DD-RSH-CAM": ["Our DFT code then relaxed the perfect cell and six of the defect's structures in DD-RSH-CAM, on the same lattice. The perfect cell's atoms moved by up to 0.01 Å, which gained 0.00 eV, and the defect's structures were given the same moves beforehand. The valence-band top and the gap of 1.78 eV are DD-RSH-CAM's by our DFT code for the crystal's own cell, whose atoms were relaxed likewise, but on a k-mesh and with its symmetry kept. That hardly changed the gap. DD-RSH-CAM's share of exact exchange falls from 100% at short range to 12% at long range, which is the inverse of the crystal's electronic permittivity, and is half way between at 0.4 Å.", "At each structure's end our DFT code searched for a lower electronic state, with the net spin free. The atoms were held in that search, so it can miss a state that is lower only once they have moved. For the states that count it found none more than 0.03 eV lower.", "With r²SCAN, VASP also relaxed the states that are stable or nearly so in a larger supercell, of 128 atoms whose images lie 16.2 Å apart, and corrected them likewise. That changed their energies by +0.20 eV at +2, +0.21 eV at +1, −0.06 eV at 0 and +0.02 eV at −1. In that cell they and the perfect crystal were last relaxed with four k-points in place of one, which by itself changed their energies by up to 0.10 eV, except that a state with a trapped or a widely spread carrier kept one, and takes that change from a state without it. DD-RSH-CAM wasn't run in that cell, and its energies at those charges are given the same changes. Any other charge takes the change of the nearest one that was repeated without a trapped carrier. Where its own hole is spread and not trapped, that state takes the change of the one without it.", "As the Fermi level rises through the gap, the defect's charge goes from +1 to 0, then −1. (+1/0) lies 0.13 eV above the valence-band top and 1.66 eV below the conduction-band bottom. (0/−1) lies 0.83 eV above the valence-band top and 0.96 eV below the conduction-band bottom.", "Counting from the valence-band top, the study from r²SCAN's energies, in HSE06's gap of 1.7 eV, has (0/−1) at 0.81 eV. That puts (0/−1) 0.84 eV below HSE06's conduction-band bottom. That study's energy at a charge of 0 isn't plain r²SCAN's, whose self-interaction tends to spread a carrier. The trapped hole's energy is taken from its orbital, as calculated in the same structure without that carrier.", "At a charge of −1, it has 4 Al at 2.55 Å, where Sb had 4 Al at 2.58 Å. At a charge of 0, with one unpaired electron and 46% of the atoms' spin on one Sn and one Al, it has 4 Al at 2.57 to 2.70 Å, where Sb had 4 Al at 2.58 Å. At a charge of +1, with two unpaired electrons and 32% of the atoms' spin on one Sn, it has 4 Al at 2.59 to 2.71 Å, where Sb had 4 Al at 2.58 Å.", "The defect's own relaxation in DD-RSH-CAM gained 0.05 eV at +3, 0.04 eV at +2, 0.02 eV at +1, 0.01 eV at 0 and 0.01 eV at −1. With self-interaction taken out, the study in r²SCAN traps a hole 0.81 eV from the valence-band top, at a charge of 0. Methods can differ by half an eV or more on such a carrier, even on one structure.", "At a charge of 0 the defect can capture an electron from the conduction-band bottom, which frees 0.96 eV. The atoms then move, by 1.9 amu^½ Å in mass-weighted distance, and give 0.29 eV to phonons, so the emission peaks at 0.66 eV. Of that relaxation, 0.03 eV is the correction for the cell's size, mostly for the ions' polarisation beyond it. The motion and its forces are only those within the cell. By the forces that set off that motion, the phonons' mean energy is 39 meV, and so the Huang–Rhys factor is 7.5. That makes the band 0.25 eV wide at half its height in the cold, and 0.32 eV at 300 K. The two states' parabolas cross 0.37 eV up, which is the classical barrier to capture without light. Any error in DD-RSH-CAM's gap passes into these energies. Stiff modes rule the phonons' mean energy, so the Huang–Rhys factor is a lower bound. This hybrid's light, as it's calculated here, wasn't checked against measurement. This capture's relaxation rests on one k-point in the first supercell, and has no usable check on more. ", "No starting structure put a second hole into the first one's distortion, so a state with two may lie lower than any here, which would deepen its level or add one."]}, "run_times": ["HSE06 single point, with a search for lower states, in our DFT code, 2 runs (64 atoms): 86 to 121 s each on 8 vCPUs (AMD EPYC).", "HSE06 relaxation, with a search for lower states, in our DFT code, 7 runs (64 atoms): 130 to 995 s each on 8 vCPUs (AMD EPYC, Intel Xeon).", "HSE06 band edges of the host in our DFT code (16 atoms): 17 s on 16 vCPUs (AMD EPYC).", "HSE06 relaxation of the host's own cell in our DFT code (16 atoms): 30 s on 8 vCPUs (AMD EPYC).", "HSE06 band edges of the host in our DFT code (16 atoms): 30 s on 8 vCPUs (AMD EPYC).", "DD-RSH-CAM single point, with a search for lower states, in our DFT code, 2 runs (64 atoms): 166 to 178 s each on 8 vCPUs (AMD EPYC, Intel Xeon).", "DD-RSH-CAM relaxation, with a search for lower states, in our DFT code, 7 runs (64 atoms): 114 to 1,589 s each on 8 vCPUs (AMD EPYC, Intel Xeon).", "DD-RSH-CAM band edges of the host in our DFT code (16 atoms): 21 s on 16 vCPUs (AMD EPYC).", "DD-RSH-CAM relaxation of the host's own cell in our DFT code (16 atoms): 45 s on 8 vCPUs (AMD EPYC).", "HSE06 single point of a reference in our DFT code, 2 runs (2 atoms): 12 to 18 s each on 8 vCPUs (AMD EPYC).", "r²SCAN single point, with a search for lower states, in our DFT code, 3 runs (64 atoms): 44 to 64 s each on 8 vCPUs (AMD EPYC, Intel Xeon).", "r²SCAN single point of a reference in our DFT code, 2 runs (2 atoms): 3 to 5 s each on 8 vCPUs (AMD EPYC)."]}